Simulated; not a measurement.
{"formula": "K2Sn2O3", "space_group": "R-3m", "property": "infrared spectrum", "method": {"name": "r²SCAN, from the harmonic vibrations at Γ and the Born charges", "program": "dft", "known_error": "In our tests of r²SCAN on 200 measured infrared and Raman lines of 41 crystals, half of the frequencies were within 1.6% and nine in ten within 7%, soft ones worst, but no intensity was compared with a measurement."}, "notes": ["Only a few kinds of bond are examined in naming a mode's motion, so it may also stretch others.", "The lines are at their harmonic, transverse frequencies, and a negative one is imaginary. Stability away from Γ wasn't calculated. Intensities are areas, averaged over directions and for a mole of the formula as it's written. A relative one has the largest as 100, and is null where symmetry forbids the line. Brackets give the direction of the field that is absorbed. Only the main shares of the kinetic energy are given.", "The values leave out spin–orbit coupling.", "The remaining notes are on the crystal's structure and ground state.", "The gap in r²SCAN is typically 20 to 30% too narrow, by our tests.", "With spin–orbit coupling a gap in r²SCAN is usually too narrow, so it needn't be nearer the real one than the gap without."], "caution": "Some of these results are doubtful; see the notes after them.", "values": {"infrared_active_lines": 9, "strongest_line_cm-1": null, "as_calculated_for_the_unstable_structure": {"strongest_line_cm-1": 570, "its_intensity_km_per_mol": 3937, "total_intensity_km_per_mol": 5329, "highest_polar_longitudinal_frequency_cm-1": 756, "lines": [{"frequency_cm-1": -47, "symmetry": "A1u", "relative_intensity": null, "raman_active": false, "kinetic_energy": "O 100%"}, {"frequency_cm-1": -9, "symmetry": "Eu (⊥ c)", "relative_intensity": 0, "raman_active": false, "kinetic_energy": "O 91%"}, {"frequency_cm-1": 109, "symmetry": "Eu (⊥ c)", "relative_intensity": 4, "raman_active": false, "kinetic_energy": "K 81%"}, {"frequency_cm-1": 114, "symmetry": "Eu (⊥ c)", "relative_intensity": 1, "raman_active": false, "kinetic_energy": "K 92%"}, {"frequency_cm-1": 127, "symmetry": "A2u (∥ c)", "relative_intensity": 0, "raman_active": false, "kinetic_energy": "K 91%"}, {"frequency_cm-1": 142, "symmetry": "A2u (∥ c)", "relative_intensity": 2, "raman_active": false, "kinetic_energy": "K 86%"}, {"frequency_cm-1": 198, "symmetry": "Eg", "relative_intensity": null, "raman_active": true, "kinetic_energy": "Sn 100%"}, {"frequency_cm-1": 221, "symmetry": "A1g", "relative_intensity": null, "raman_active": true, "kinetic_energy": "Sn 100%"}, {"frequency_cm-1": 246, "symmetry": "Eu (⊥ c)", "relative_intensity": 5, "raman_active": false, "kinetic_energy": "O 92%"}, {"frequency_cm-1": 267, "symmetry": "A2u (∥ c)", "relative_intensity": 6, "raman_active": false, "kinetic_energy": "O 85%"}, {"frequency_cm-1": 570, "symmetry": "Eu (⊥ c)", "relative_intensity": 100, "raman_active": false, "kinetic_energy": "O 94%", "motion": "stretches Sn–O"}, {"frequency_cm-1": 720, "symmetry": "A2u (∥ c)", "relative_intensity": 15, "raman_active": false, "kinetic_energy": "O 96%", "motion": "stretches Sn–O"}]}}, "structure": {"cell": {"a": 6.014, "c": 14.265}, "sites": [["K", "3a", 0, 0, 0], ["K", "3b", 0, 0, 0.5], ["Sn", "6c", 0, 0, 0.2416], ["O", "9d", 0.5, 0, 0.5]], "relaxed_in": "r²SCAN", "starting_structure": "a measured one from the Crystallography Open Database"}, "ground_state": {"method": "r²SCAN", "program": "dft", "energy_above_hull_meV_per_atom": 5, "magnetic_order": "none"}, "notes_on_the_results": {"notes": ["By symmetry, the optical modes are A1g + Eg, seen in Raman spectra alone; 4A2u + 5Eu, seen in infrared spectra alone; and A1u, seen in neither.", "No line or strength counts as a value, since the structure is unstable.", "The Born charges, as means over directions and each element's atoms, are 1.18 for K, 2.30 for Sn and −2.31 for O. A line's dipole needn't follow from the mean Born charges, since their principal values run from −4.85 to −1.02 for O.", "An imaginary frequency means that in r²SCAN the crystal would distort along that vibration. Moving the atoms along the vibration at 47i cm⁻¹ would lower the space group to R32.", "The remaining notes are on the crystal's structure and ground state.", "The crystal lies 5 meV per atom above another structure of this formula, one from the Materials Project in space group I2_13."]}, "run_times": {"this_property": ["r²SCAN DFPT Γ-point phonons, permittivity and Born charges with their ground state (7 atoms, 175 k-points, 7×7×7 k-mesh for the density and further k-points of its own for the field's response): 59 s on 4 vCPUs (Intel Xeon 6975P-C)."]}}